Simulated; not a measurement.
{"film": "amorphous AlN", "guest": "Ni", "method": "Plane-wave PAW DFT in our DFT code, at Γ, in fixed periodic cells with one added atom of the guest. Many starts were proposed by a learned potential, and r²SCAN found every structure here, with a cutoff of 330 eV, coarse grids and a held total spin. Energies are single points at those structures, with a free spin and the program's search for lower electronic states, in r²SCAN, r²SCAN+rVV10 and PBEsol at 570 eV, and in HSE06 and DD-PBE0 at 510 eV. (The cutoffs are smooth, and the program's warnings quote their upper ends, 10% higher.) Another method may prefer another site, spin or path than r²SCAN's. DD-PBE0 is PBE0 with 1/ε∞ of exact exchange, here 0.23. A full shell with a wide gap was tested for a magnetic state only in r²SCAN. There is no spin–orbit coupling, and no thermal or zero-point term. A cell's highest filled and lowest empty Kohn–Sham levels are given where they lie at the guest, shifted for its images, which can put them outside the gap.", "cells": "The film is modelled by 6 periodic cells, with no surface, which were chosen from 12 for a low energy and a wide gap. First the learned potential PET-MAD-S 1.6 quenched them from the melt at a median rate of about 100 K/ps, with springs to keep hot anions from pairing. r²SCAN, in an earlier build of our DFT code, then aged each by keeping whichever of over 100 local disturbances lowered it, and r²SCAN+rVV10 relaxed it to zero stress. This record uses 3 of them.", "check_against_measurements": "We found no measured energy of solution or charge level to check these against. Ten ions' bonds in silica, two silicate glasses and As₂Se₃ were a mean of 3.7% from those in X-ray absorption, and mostly too long, which missed our mark of 3%. The measured ions have compensating charges nearby, which these lack, and six are in a glass of another composition.", "known_errors": "Cells scatter by a median 0.14 eV, and in 10 trials another seed's first search moved the stablest energy by a mean of 0.15 eV (each about 6% of a typical one), and at worst by 0.65 eV. In cells four times as large, 9 energies at charge +1 moved by a mean of 0.02 eV (about 1%), 16 at +2 by 0.10 eV (2%), and 10 at higher charges by 0.25 eV (5%), and at worst by 0.53 eV. About a tenth of charged sites have a potential that is centred away from the guest, and can be further off. VASP's r²SCAN, at the same structures, differed from 21 energies of solution by a mean of 0.04 eV (1.5%). A search twice as hard found a site over 0.1 eV lower for 16 of 81 charges, and ended that much higher for 3. Real films have rarer and deeper sites, and other defects, than a few small cells do, and their density may differ.", "film_alone": {"atoms_in_a_cell": {"Al": 54, "N": 54}, "density_g_per_cm3": 3.11, "r²SCAN_permittivity_at_Γ_as_a_median_of_three_cells": {"static": 9.71, "optical": 4.26}, "gap_at_Γ_eV": {"r²SCAN": 2.81, "r²SCAN+rVV10": 2.77, "PBEsol": 2.27, "HSE06": 3.54, "DD-PBE0": 4.12}}, "definitions": "An energy of solution is that of moving one atom from its own crystal (ferromagnetic fcc Ni, relaxed in each semilocal method on a dense mesh), or from the vacuum, to the lowest site found in a cell. Any electrons go to or from the middle of that method's gap. A real contact sets another Fermi level, and each eV higher adds the charge × 1 eV, so a negative energy needn't mean that the metal dissolves. A charge is the whole cell's, and needn't be the guest's oxidation state. Its images are corrected by Kumagai and Oba's scheme. Charges from −1 to +3 were tried. A learned potential relaxed over 100 starts in a cell, in its voids and its bonds, and at each charge r²SCAN relaxed the lowest few and some others. The guest replaces no atom, so a slow reaction with the film could end lower. A charge has values only if r²SCAN leaves no loose electron, hole or spin in the film in at least half of the cells, though the film's own bonds may take up or give a pair of electrons. A level under 0 or over the gap lies in a band. Two of the film's atoms count as bonded up to 0.33 Å over their covalent radii's sum, unless both are Si, Ge, B or P and they share two or more N, O or C neighbours. A bond is listed as broken or made only if their distance also changes by over 0.5 Å, and a metal's contacts with metals, Si or Ge aren't listed.", "stablest_charge_at_mid-gap": {"r²SCAN": "0", "r²SCAN+rVV10": "0", "PBEsol": "0", "HSE06": "+1", "DD-PBE0": "+1"}, "its_mean_energy_of_solution_eV": {"from_its_crystal": {"r²SCAN": 1.06, "r²SCAN+rVV10": 1.01, "PBEsol": 0.76}, "from_the_free_atom": {"r²SCAN": -3.53, "r²SCAN+rVV10": -3.83, "PBEsol": -4.7, "HSE06": -2.86, "DD-PBE0": -2.9}}, "references'_moments_μB": {"the_free_atom": 2.0, "an_atom_of_its_crystal": {"r²SCAN": 0.7, "r²SCAN+rVV10": 0.7, "PBEsol": 0.6}}, "mean_charge_levels_over_the_valence_edge_eV": {"r²SCAN": {"+3/+2": -0.52, "+2/+1": 0.37, "+1/0": 1.14, "0/−1": 2.37}, "r²SCAN+rVV10": {"+3/+2": -0.52, "+2/+1": 0.37, "+1/0": 1.13, "0/−1": 2.34}, "PBEsol": {"+3/+2": -0.76, "+2/+1": 0.41, "+1/0": 0.63, "0/−1": 2.26}, "HSE06": {"+3/+2": -0.09, "+2/+1": 0.82, "+1/0": 2.0, "0/−1": 2.95}, "DD-PBE0": {"+3/+2": 0.18, "+2/+1": 1.12, "+1/0": 2.24, "0/−1": 3.25}}, "methods_agree_on": {"the_stablest_charge": false, "the_sign_from_its_crystal": true, "the_sign_from_the_free_atom": true}, "by_charge": {"−1": {"mean_from_its_crystal_eV": {"r²SCAN": 2.02, "r²SCAN+rVV10": 1.97, "PBEsol": 1.89}, "mean_from_the_free_atom_eV": {"r²SCAN": -2.57, "r²SCAN+rVV10": -2.88, "PBEsol": -3.57, "HSE06": -1.45, "DD-PBE0": -1.53}, "r²SCAN_lowest_sites": {"cell 1": {"from_its_crystal_eV": 2.19, "charge_correction_in_that_eV": 0.16, "film's_bonds_changed": "none", "neighbours_Å": "N 1.79, N 1.85", "guest's_Bader_charge_e": -0.27, "cell's_moment_μB": 1.0, "guest's_Hirshfeld_moment_μB": 0.01, "atoms_within_3.6_Å_of_the_guest_xyz": "N 1.25 1.15 0.58; N -1.29 -1.15 -0.65; Al -0.22 2.16 0.95; Al -1.07 -0.08 -2.12; Al -2.33 -0.44 0.87; Al -0.09 -2.59 -0.29; Al 2.15 0.25 1.90; Al 2.16 1.77 -0.82; N 1.58 -2.38 -1.23; N -0.29 -2.70 1.71; N 0.38 -0.14 -3.22; Al -0.27 -1.26 3.03; N -1.86 -0.28 2.71; N -3.07 1.19 0.44; N -0.93 3.17 -0.43; Al 1.86 -1.09 -2.55; Al -2.38 2.22 -0.97; N 2.72 0.46 -2.04"}, "cell 2": {"from_its_crystal_eV": 2.02, "charge_correction_in_that_eV": 0.11, "film's_bonds_changed": {"broken": {"Al–N": 3}, "made": {"Al–N": 1}}, "neighbours_Å": "N 2.15, N 2.19, Al 2.36, N 2.37, Al 2.37, Al 2.40, Al 2.65", "guest's_Bader_charge_e": -0.83, "cell's_moment_μB": 1.0, "guest's_Hirshfeld_moment_μB": 0.79, "highest_filled_level": {"over_the_film's_valence_edge_eV": 0.71, "share_on_the_guest": 0.28}, "lowest_empty_level": {"over_the_film's_valence_edge_eV": 2.19, "share_on_the_guest": 0.67}, "atoms_within_3.6_Å_of_the_guest_xyz": "N -1.95 0.90 0.09; N 0.85 1.99 -0.35; Al -1.97 -0.37 -1.25; N -0.38 0.17 -2.33; Al 0.50 -0.18 2.31; Al -0.66 -2.30 0.22; Al 2.37 1.10 0.45; Al -1.01 2.47 -0.13; N 0.67 -2.51 -1.12; Al 0.52 1.95 -2.16; Al -2.17 0.52 1.96; Al 0.68 -1.39 -2.65; N 1.89 1.09 2.26; N 3.12 -0.45 -0.25; N -0.72 1.14 2.89; Al 2.32 -2.21 -0.15; N -2.39 -2.08 -0.65"}, "cell 3": {"from_its_crystal_eV": 1.85, "charge_correction_in_that_eV": 0.12, "film's_bonds_changed": {"broken": {"Al–N": 5}, "made": {"Al–N": 5}}, "neighbours_Å": "N 1.94, N 1.96, Al 2.32, Al 2.34, Al 2.52", "guest's_Bader_charge_e": -0.89, "cell's_moment_μB": 1.0, "guest's_Hirshfeld_moment_μB": 0.53, "highest_filled_level": {"over_the_film's_valence_edge_eV": 1.11, "share_on_the_guest": 0.32}, "lowest_empty_level": {"over_the_film's_valence_edge_eV": 2.14, "share_on_the_guest": 0.47}, "atoms_within_3.6_Å_of_the_guest_xyz": "N 1.53 1.17 0.16; N -0.69 -1.51 1.04; Al 0.03 -2.23 -0.63; Al -0.98 -0.16 -2.12; Al -2.30 -0.33 0.98; Al 1.45 0.99 -1.85; Al 1.20 1.35 2.02; Al 1.06 -1.70 2.00; Al 0.75 2.93 0.10; N 1.46 -2.81 0.36; N 0.82 -0.11 3.09; N -2.81 1.53 0.51; N -0.11 2.69 1.85; N 0.33 0.48 -3.26; Al 3.30 0.39 -0.12; N -0.17 -2.27 -2.48; N 2.90 -0.12 -1.87; Al -2.42 2.22 -1.18"}}}, "0": {"mean_from_its_crystal_eV": {"r²SCAN": 1.06, "r²SCAN+rVV10": 1.01, "PBEsol": 0.76}, "mean_from_the_free_atom_eV": {"r²SCAN": -3.53, "r²SCAN+rVV10": -3.83, "PBEsol": -4.7, "HSE06": -2.63, "DD-PBE0": -2.72}, "r²SCAN_lowest_sites": {"cell 1": {"from_its_crystal_eV": 1.1, "film's_bonds_changed": "none", "neighbours_Å": "N 1.78, N 1.86, Al 2.26", "guest's_Bader_charge_e": -0.3, "cell's_moment_μB": 0, "highest_filled_level": {"over_the_film's_valence_edge_eV": 0.92, "share_on_the_guest": 0.72}, "atoms_within_3.6_Å_of_the_guest_xyz": "N 1.24 1.17 0.53; N -1.30 -1.13 -0.69; Al -0.98 0.07 -2.03; Al -0.19 2.22 0.87; Al -2.38 -0.44 0.81; Al -0.11 -2.59 -0.36; Al 2.14 0.26 1.85; Al 2.12 1.77 -0.91; N 1.56 -2.36 -1.30; N -0.31 -2.69 1.64; Al -0.29 -1.25 2.96; N -1.86 -0.25 2.64; N 0.25 -0.16 -3.33; N -3.11 1.19 0.37; N -0.95 3.19 -0.50; Al 1.78 -1.09 -2.64; N 2.65 0.46 -2.14; Al -2.42 2.24 -1.02; N 1.13 -0.07 3.39; N -0.32 2.39 2.64"}, "cell 2": {"from_its_crystal_eV": 1.13, "film's_bonds_changed": "none", "neighbours_Å": "N 1.80, N 1.90, Al 2.35", "guest's_Bader_charge_e": -0.29, "cell's_moment_μB": 0, "highest_filled_level": {"over_the_film's_valence_edge_eV": 0.94, "share_on_the_guest": 0.73}, "atoms_within_3.6_Å_of_the_guest_xyz": "N -1.53 0.08 0.96; N 1.83 -0.06 -0.51; Al 1.27 1.60 -1.16; Al -0.77 -1.40 1.80; Al 1.14 -1.45 -1.61; Al 2.01 -0.61 1.42; Al -1.49 1.89 1.51; N -0.44 1.63 -2.31; N 1.07 -2.16 1.65; Al -3.14 -0.33 0.10; N -0.05 -2.96 -1.49; Al -2.06 2.26 -1.51; N -1.36 3.13 0.06; N 1.77 2.92 0.19; Al -1.66 -2.95 -0.51; Al 1.51 2.20 2.14; Al 1.19 -3.28 0.26; N 1.94 0.55 2.91; N 1.33 -0.63 -3.28"}, "cell 3": {"from_its_crystal_eV": 0.96, "film's_bonds_changed": {"broken": {"Al–N": 3}, "made": {"Al–N": 2}}, "neighbours_Å": "N 1.89, N 1.89, Al 2.29, Al 2.92", "guest's_Bader_charge_e": -0.32, "cell's_moment_μB": 0, "highest_filled_level": {"over_the_film's_valence_edge_eV": 0.69, "share_on_the_guest": 0.79}, "atoms_within_3.6_Å_of_the_guest_xyz": "N 1.28 -1.27 -0.54; N -0.74 1.71 0.33; Al -1.41 -1.35 -1.18; Al 1.21 -0.17 -2.17; Al 0.35 -2.77 0.06; N 0.25 1.41 -2.41; Al 0.25 2.65 -1.07; Al -1.96 -1.41 1.64; Al 0.16 2.46 1.75; Al -2.47 1.58 1.06; Al 2.86 -1.14 0.57; N -0.43 -2.60 1.73; N -2.88 -1.58 0.03; Al -1.49 1.19 -2.78; N -2.32 -0.41 -2.42; N 1.90 1.95 2.16; N -2.49 0.20 2.45; Al 1.71 0.39 3.12"}}}, "+1": {"mean_from_its_crystal_eV": {"r²SCAN": 1.33, "r²SCAN+rVV10": 1.27, "PBEsol": 1.26}, "mean_from_the_free_atom_eV": {"r²SCAN": -3.26, "r²SCAN+rVV10": -3.58, "PBEsol": -4.2, "HSE06": -2.86, "DD-PBE0": -2.9}, "r²SCAN_lowest_sites": {"cell 1": {"from_its_crystal_eV": 1.6, "charge_correction_in_that_eV": 0.19, "film's_bonds_changed": {"made": {"Al–N": 1}}, "neighbours_Å": "N 1.76, N 1.82, Al 2.34", "guest's_Bader_charge_e": 0.31, "cell's_moment_μB": 1.0, "guest's_Hirshfeld_moment_μB": 0.85, "highest_filled_level": {"over_the_film's_valence_edge_eV": -0.34, "share_on_the_guest": 0.63}, "lowest_empty_level": {"over_the_film's_valence_edge_eV": 0.92, "share_on_the_guest": 0.75}, "atoms_within_3.6_Å_of_the_guest_xyz": "N 1.15 1.21 0.55; N -1.30 -1.12 -0.62; Al -1.09 -0.01 -2.07; Al -0.12 -2.67 -0.34; Al -2.52 -0.49 0.87; Al 0.00 2.60 0.96; Al 2.10 0.24 1.86; Al 2.08 1.76 -0.91; N 1.52 -2.39 -1.30; N -1.88 -0.31 2.62; Al -0.31 -1.33 2.97; N -0.34 -2.81 1.64; N 0.19 -0.20 -3.31; N -0.97 3.16 -0.51; Al 1.75 -1.13 -2.64; N -3.15 1.15 0.36; N 2.59 0.43 -2.12; Al -2.44 2.21 -1.00; N 1.09 -0.14 3.38; N -0.31 2.36 2.69"}, "cell 2": {"from_its_crystal_eV": 1.18, "charge_correction_in_that_eV": 0.19, "film's_bonds_changed": "none", "neighbours_Å": "N 1.84, N 2.07, N 2.10, Al 2.33", "guest's_Bader_charge_e": 0.34, "cell's_moment_μB": 1.0, "guest's_Hirshfeld_moment_μB": 0.87, "highest_filled_level": {"over_the_film's_valence_edge_eV": -0.14, "share_on_the_guest": 0.62}, "lowest_empty_level": {"over_the_film's_valence_edge_eV": 1.81, "share_on_the_guest": 0.74}, "atoms_within_3.6_Å_of_the_guest_xyz": "N -1.13 -0.17 1.44; N 2.04 -0.33 0.05; N -0.10 1.26 -1.68; Al 1.76 1.40 -0.61; Al 1.52 -1.74 -1.12; Al -1.75 2.02 -0.98; Al -0.46 -1.64 2.31; Al -1.15 1.65 2.05; Al -2.81 -0.59 0.63; Al -0.05 -0.03 -3.10; N -1.03 2.88 0.59; Al 2.36 -0.84 1.93; N 0.30 -3.20 -0.96; N 1.69 -0.89 -2.77; N -3.22 1.05 -0.21; N 1.33 -2.33 2.10; Al -1.33 -3.21 0.00; N 2.13 2.68 0.73; N -2.79 -2.10 -0.59"}, "cell 3": {"from_its_crystal_eV": 1.22, "charge_correction_in_that_eV": 0.21, "film's_bonds_changed": {"broken": {"Al–N": 3}, "made": {"Al–N": 2}}, "neighbours_Å": "N 1.87, N 1.92, N 2.13, Al 2.35, Al 2.45", "guest's_Bader_charge_e": 0.18, "cell's_moment_μB": 1.0, "guest's_Hirshfeld_moment_μB": 0.76, "highest_filled_level": {"over_the_film's_valence_edge_eV": -0.12, "share_on_the_guest": 0.22}, "lowest_empty_level": {"over_the_film's_valence_edge_eV": 1.42, "share_on_the_guest": 0.56}, "atoms_within_3.6_Å_of_the_guest_xyz": "N -0.79 1.60 0.57; N 1.17 -1.47 -0.40; N 0.15 1.00 -1.87; Al -1.42 -1.57 -1.02; Al 1.25 -0.47 -2.05; Al 0.22 2.52 -0.83; Al 0.14 2.28 1.97; Al 0.31 -3.02 0.22; Al -1.53 0.97 -2.57; Al -2.53 1.41 1.26; Al -2.02 -1.63 1.87; Al 2.82 -1.34 0.71; N -2.35 -0.63 -2.24; N -2.85 -1.75 0.21; N -0.46 -2.76 1.87; N 1.88 1.77 2.33"}}}, "+2": {"mean_from_its_crystal_eV": {"r²SCAN": 2.37, "r²SCAN+rVV10": 2.28, "PBEsol": 1.98}, "mean_from_the_free_atom_eV": {"r²SCAN": -2.22, "r²SCAN+rVV10": -2.56, "PBEsol": -3.48, "HSE06": -1.91, "DD-PBE0": -1.96}, "r²SCAN_lowest_sites": {"cell 1": {"from_its_crystal_eV": 2.36, "charge_correction_in_that_eV": 0.65, "film's_bonds_changed": {"broken": {"Al–N": 2}, "made": {"Al–N": 1}}, "neighbours_Å": "N 1.86, N 1.92, N 1.97, N 2.32, Al 2.40", "guest's_Bader_charge_e": 0.58, "cell's_moment_μB": 0, "highest_filled_level": {"over_the_film's_valence_edge_eV": -0.66, "share_on_the_guest": 0.62}, "lowest_empty_level": {"over_the_film's_valence_edge_eV": 1.27, "share_on_the_guest": 0.5}, "atoms_within_3.6_Å_of_the_guest_xyz": "N -1.62 -0.91 -0.13; N 0.85 -1.71 -0.18; N 1.69 0.99 -0.26; N -1.09 2.02 0.32; Al 0.60 2.02 1.14; Al 1.85 -0.75 -1.41; Al -1.05 -1.16 -1.93; Al -2.48 0.74 0.00; Al -0.98 -2.14 1.29; N 0.17 0.95 2.63; N 0.73 -0.76 -2.94; Al 1.90 -2.29 1.32; N 0.47 -2.03 2.55; Al 1.34 -0.42 3.03; Al 1.90 2.18 -1.69; Al 3.17 0.75 0.92; Al 0.25 -3.32 -0.87; N 2.82 -0.80 1.85; Al -1.02 3.13 -1.10"}, "cell 2": {"from_its_crystal_eV": 2.18, "charge_correction_in_that_eV": 0.69, "film's_bonds_changed": {"broken": {"Al–N": 1}, "made": {"Al–N": 1}}, "neighbours_Å": "N 1.94, N 1.96, N 1.97, N 2.12, Al 2.34, Al 2.39", "guest's_Bader_charge_e": 0.62, "cell's_moment_μB": 0, "highest_filled_level": {"over_the_film's_valence_edge_eV": -0.59, "share_on_the_guest": 0.72}, "lowest_empty_level": {"over_the_film's_valence_edge_eV": 1.4, "share_on_the_guest": 0.53}, "atoms_within_3.6_Å_of_the_guest_xyz": "N -0.80 0.05 1.76; N -1.68 -0.08 -1.00; N 1.00 0.50 -1.62; N 1.83 -0.60 0.87; Al 1.88 -0.97 -1.00; Al -1.54 1.60 0.88; Al 0.63 -1.22 2.11; Al -0.60 0.10 -2.55; Al 1.01 2.34 -1.07; N -0.70 2.69 -0.36; N 0.97 -2.50 -1.32; Al 2.59 1.06 1.17; N -0.50 -2.66 1.44; Al -1.87 -1.51 1.99; Al -0.54 -3.13 -0.40; Al -2.91 -1.58 -0.78; Al -0.38 1.29 3.14; N 2.28 2.71 0.26; Al -3.33 0.87 -1.02"}, "cell 3": {"from_its_crystal_eV": 2.58, "charge_correction_in_that_eV": 0.73, "film's_bonds_changed": {"broken": {"Al–N": 3}, "made": {"Al–N": 2}}, "neighbours_Å": "N 1.79, N 1.88, N 1.90", "guest's_Bader_charge_e": 0.58, "cell's_moment_μB": 0, "lowest_empty_level": {"over_the_film's_valence_edge_eV": 0.36, "share_on_the_guest": 0.49}, "atoms_within_3.6_Å_of_the_guest_xyz": "N -0.73 1.51 0.63; N 0.64 -1.67 -0.58; N 0.16 0.82 -1.71; Al -1.24 -1.86 -1.08; Al 1.24 -0.68 -2.06; Al 0.31 2.42 -0.78; Al 0.25 2.14 2.03; Al -1.49 0.77 -2.52; Al -2.48 1.23 1.31; N -2.23 -0.86 -2.21; Al 0.29 -3.27 0.28; Al -1.97 -1.83 1.92; N -2.67 -1.95 0.22; N 1.97 1.59 2.37; N -0.40 -2.95 1.94; Al 3.02 1.76 0.84; N 2.06 2.94 -0.26"}}}, "+3": {"mean_from_its_crystal_eV": {"r²SCAN": 4.3, "r²SCAN+rVV10": 4.19, "PBEsol": 3.87}, "mean_from_the_free_atom_eV": {"r²SCAN": -0.29, "r²SCAN+rVV10": -0.66, "PBEsol": -1.59, "HSE06": -0.04, "DD-PBE0": -0.09}, "r²SCAN_lowest_sites": {"cell 1": {"from_its_crystal_eV": 4.33, "charge_correction_in_that_eV": 1.54, "film's_bonds_changed": {"broken": {"Al–N": 3}, "made": {"Al–N": 1}}, "neighbours_Å": "N 1.87, N 2.02, N 2.11, N 2.14, N 2.25, Al 2.46, Al 2.48, Al 2.51", "guest's_Bader_charge_e": 0.95, "cell's_moment_μB": 1.0, "guest's_Hirshfeld_moment_μB": 0.92, "lowest_empty_level": {"over_the_film's_valence_edge_eV": -0.21, "share_on_the_guest": 0.31}, "atoms_within_3.6_Å_of_the_guest_xyz": "N 0.63 -1.43 -1.03; N -1.76 -0.41 -0.90; N -0.13 1.34 1.63; N 1.23 1.36 -1.10; N 0.02 -1.55 1.62; Al -1.56 -1.84 0.46; Al 1.01 -0.01 2.26; Al 0.12 2.50 0.15; Al 1.57 -1.99 0.51; N 2.39 -0.40 1.00; Al 1.46 -0.32 -2.25; Al 2.76 1.18 0.07; Al -2.74 1.22 -0.81; N -1.60 2.68 -0.46; Al -1.41 -0.73 -2.74; Al -0.16 -2.96 -1.70"}, "cell 2": {"from_its_crystal_eV": 4.3, "charge_correction_in_that_eV": 1.62, "film's_bonds_changed": {"broken": {"Al–N": 1}, "made": {"Al–N": 1}}, "neighbours_Å": "N 1.90, N 1.91, N 1.94, N 2.13, Al 2.36, Al 3.04", "guest's_Bader_charge_e": 0.91, "cell's_moment_μB": 1.0, "guest's_Hirshfeld_moment_μB": 0.73, "lowest_empty_level": {"over_the_film's_valence_edge_eV": -0.81, "share_on_the_guest": 0.61}, "atoms_within_3.6_Å_of_the_guest_xyz": "N -1.62 0.04 -0.98; N -0.70 0.25 1.76; N 1.02 0.67 -1.51; N 1.88 -0.44 0.90; Al 2.00 -0.80 -0.97; Al -1.48 1.82 0.95; Al 0.73 -1.07 2.18; Al -0.55 0.28 -2.55; N 1.01 -2.29 -1.27; N -0.43 -2.46 1.47; N -0.64 2.85 -0.32; Al 1.07 2.55 -1.02; Al -1.80 -1.33 2.02; Al -0.49 -2.98 -0.37; Al 2.66 1.23 1.21; Al -2.88 -1.44 -0.75; Al -0.28 1.48 3.19; Al -3.26 1.04 -0.97"}, "cell 3": {"from_its_crystal_eV": 4.27, "charge_correction_in_that_eV": 1.44, "film's_bonds_changed": {"broken": {"Al–N": 3}, "made": {"Al–N": 2}}, "neighbours_Å": "N 1.79, N 1.88, N 1.91", "guest's_Bader_charge_e": 0.63, "cell's_moment_μB": 1.0, "guest's_Hirshfeld_moment_μB": 0.01, "highest_filled_level": {"over_the_film's_valence_edge_eV": -1.31, "share_on_the_guest": 0.61}, "atoms_within_3.6_Å_of_the_guest_xyz": "N -0.71 1.52 0.64; N 0.63 -1.66 -0.61; N 0.16 0.82 -1.71; Al 1.25 -0.67 -2.07; Al -1.24 -1.88 -1.11; Al 0.33 2.41 -0.77; Al 0.26 2.15 2.04; Al -1.49 0.76 -2.53; Al -2.48 1.24 1.29; Al -1.96 -1.80 1.89; N -2.22 -0.87 -2.24; Al 0.31 -3.26 0.28; N -2.66 -1.94 0.20; N 1.98 1.61 2.37; N -0.40 -2.93 1.92; N -2.41 -0.13 2.66"}}}}, "doubts": ["Some of these results are doubtful; see the notes after them."], "notes_on_the_results": {"doubts": ["At charge −1 in cell 1, in r²SCAN, r²SCAN+rVV10, PBEsol and HSE06, an electron lies in the film, away from the guest.", "At charge −1 in cell 1, in DD-PBE0, much of the spin lies in the film, away from the guest.", "At charge +3 in cell 3, in r²SCAN, r²SCAN+rVV10, PBEsol and HSE06, a hole lies in the film, or in a new bond between its anions.", "At charge +3 in cell 3, in DD-PBE0, much of the spin lies in the film, away from the guest."]}, "run_times": ["the guest's starting places, by geometry alone, 3 runs: 10 to 11 s each on 4 vCPUs (Intel Xeon).", "relaxations with a learned potential, and not DFT, 30 runs (109 atoms): 3 to 13 s each on one shared H100.", "relaxations at each charge, in r²SCAN at the searches' cutoff, in our DFT code, 3 runs (109 atoms): 130 to 168 s each on one H100.", "single points in r²SCAN, then r²SCAN+rVV10, then PBEsol, with the search for lower states, in our DFT code, 18 runs (108 to 109 atoms): 38 to 398 s each on 8 vCPUs (AMD EPYC, AMD EPYC 9755).", "single points in HSE06, then DD-PBE0, with the search for lower states, in our DFT code, 3 runs (108 atoms): 12 to 17 s each on one H200.", "single points in HSE06, then DD-PBE0, with the search for lower states, in our DFT code, 15 runs (109 atoms): 22 to 46 s each on one H100.", "relaxations of the film with the guest taken out, in r²SCAN at the searches' cutoff, in our DFT code, 3 runs (108 atoms): 145 to 255 s each on 4 vCPUs (AMD EPYC 9755).", "single points in r²SCAN, with the search for lower states, in our DFT code, 3 runs (108 atoms): 39 to 135 s each on 8 vCPUs (AMD EPYC 9755).", "the free atom in r²SCAN, in our DFT code (1 atoms): 366 s on 8 vCPUs (AMD EPYC).", "the free atom in r²SCAN+rVV10, in our DFT code (1 atoms): 402 s on 8 vCPUs (AMD EPYC).", "the free atom in PBEsol, in our DFT code (1 atoms): 344 s on 8 vCPUs (AMD EPYC).", "the free atom in HSE06, in our DFT code (1 atoms): 171 s on 8 vCPUs (AMD EPYC).", "the free atom in DD-PBE0, in our DFT code (1 atoms): 319 s on 8 vCPUs (AMD EPYC).", "the guest's own crystal, relaxed in r²SCAN, in our DFT code (1 atoms): 9 s on 8 vCPUs (AMD EPYC).", "the guest's own crystal, relaxed in r²SCAN+rVV10, in our DFT code (1 atoms): 8 s on 8 vCPUs (AMD EPYC).", "the guest's own crystal, relaxed in PBEsol, in our DFT code (1 atoms): 8 s on 8 vCPUs (AMD EPYC)."]}